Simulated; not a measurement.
{"formula": "Sr3IrN3", "space_group": "P6_3/m", "property": "Mössbauer parameters", "of": {"nucleus": "193Ir"}, "method": {"name": "r²SCAN", "program": "dft", "known_error": "These runs use the DFT code's usual PAW data, as the ground state did."}, "notes": ["The hyperfine field rests on the calculated magnetic order, leaves out its orbital and dipolar parts, which can be as large, and isn't given as a value. It has hardly been tested at this nucleus, and may be several times off.", "Spin–orbit coupling is left out, which can move the gradients at and beside Ir. In our tests it moved some heavy elements' by next to nothing, and Bi's in Bi₂Se₃ by over half.", "The gradients are those of the magnetic state, whose order, uneven filling of the orbitals or slight distortion can give a site a gradient or an asymmetry that the structure's symmetry forbids.", "The remaining notes are on the crystal's structure and ground state.", "r²SCAN can give a metal moments that are too large, or that the real one lacks, and can choose the wrong order."], "values": {"sites": {"Ir": {"isomer_shift_mm_per_s": 1.94, "quadrupole_splitting_mm_per_s": -0.6, "Vzz_1e21_V_per_m2": -3.86, "asymmetry": 0.04, "Vzz_axis": "along c", "contact_hyperfine_field_T": null}}}, "structure": {"cell": {"a": 7.696, "c": 5.294}, "sites": [["Sr", "6h", 0.3623, 0.0973, 0.25], ["Ir", "2c", "1/3", "2/3", 0.25], ["N", "6h", 0.1059, 0.6992, 0.25]], "relaxed_in": "r²SCAN", "starting_structure": "a calculated one from the Materials Project"}, "ground_state": {"method": "r²SCAN", "program": "dft", "energy_above_hull_meV_per_atom": 40, "magnetic_order": "ferromagnetic"}, "notes_on_the_results": {"notes": ["The parameters are for atoms at rest. Velocities are for the γ ray of 73 keV. The splitting has the sign of eQVzz, for the ground level's tabulated quadrupole moment Q of +751 mb (Stone, IAEA, INDC(NDS)-0833, 2021).", "At Ir the calculation gives a contact hyperfine field of −8.1 T, counted as positive along the crystal's net spin moment.", "By Löwdin's projections in the DFT code, Ir's d orbitals hold 7.42 electrons, and dxy + dx²−y² − (dxz + dyz)/2 − dz² is −1.02, with z along the axis of Vzz. These counts move charge from anions to cations, so they compare only between sites with like neighbours, and to about 0.03 electron. A positive imbalance makes Vzz more positive, but uneven p orbitals, which aren't counted, often outweigh it.", "The isomer shift is against Ir metal, from the density at the nucleus by a straight line that is fitted to the measured shifts of 7 sites. So few sites make the known error itself unsure, and five of them are complex ions, which we calculated in salts of our own choice."]}, "run_times": {"this_property": ["r²SCAN single point with electric field gradients (14 atoms, 756 k-points, spin-polarised): 1.7 min on 16 vCPUs (Intel Xeon).", "r²SCAN single point with electric field gradients on a coarser k-mesh as a check (14 atoms, 320 k-points, spin-polarised): 69 s on 16 vCPUs (Intel Xeon).", "r²SCAN single point (14 atoms, 320 k-points, spin-polarised): 68 s on 16 vCPUs (AMD EPYC).", "Together these used 63 vCPU-minutes."]}}